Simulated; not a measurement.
{"formula": "AgMn2InSe4", "space_group": "I-42m", "property": "band gap", "method": {"name": "HSE06, without phonons or spin–orbit coupling", "program": "dft", "known_error": "In our tests on eight chalcogenides of divalent manganese, HSE06 missed the measured gap by 0.3 eV on average, and was about 1 eV too narrow in the one oxide."}, "notes": ["HSE06 with spin–orbit coupling isn't set up here for magnets.", "Spin–orbit coupling, which is left out, may change this gap.", "The remaining notes are on the crystal's structure and ground state.", "r²SCAN+rVV10 can choose the wrong magnetic order, or give one to a crystal that really has none."], "structure": {"cell": {"a": 5.967, "c": 11.672}, "sites": [["Ag", "2a", 0, 0, 0], ["Mn", "4d", 0, 0.5, 0.25], ["In", "2b", 0, 0, 0.5], ["Se", "8i", 0.2469, 0.2469, 0.368]], "relaxed_in": "r²SCAN+rVV10", "starting_structure": "a guess, made by putting other elements into another crystal's structure, and relaxing or resizing it with learned potentials"}, "values": {"band_gap_eV": 2.16, "gap_type": "direct", "valence_top_at": "Γ", "conduction_bottom_at": "Γ", "least_direct_gap_eV": 2.16, "band_gap_with_spin_orbit_eV": null}, "ground_state": {"method": "r²SCAN+rVV10", "program": "dft", "energy_above_hull_meV_per_atom": 13, "band_gap_eV": 1.51, "magnetic_order": "antiferromagnetic"}, "run_times": {"this_property": ["HSE06 single point with band energies (8 atoms, 32 k-points, bands at 2 k-points, spin-polarised): 45 s on 16 vCPUs (AMD EPYC)."]}}